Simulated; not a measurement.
{"formula": "SeOF2", "space_group": "Pca2_1", "property": "orbital make-up of the electronic states", "method": {"name": "r²SCAN+rVV10, with Löwdin's projections of the states", "program": "our DFT code", "known_error": "In our tests on 61 crystals, our DFT code and VASP agreed within 0.05 eV on a centre and 1 point on a share nine times in ten, but another choice of orbitals often changes a share by 10 to 60% of itself, and typically moves a centre by 0.1 eV, or by 0.3 for an early metal's d and 0.7 for a metal's p."}, "notes": ["Our DFT code projects the states on free atoms' orbitals, made orthogonal by Löwdin's method, and our own script averages over energy, so counts and shares are approximate.", "A shell's centre is the mean energy of the middle 80% of its filled states, over all its element's atoms, and its marks are the means around their 10% and 90% points. Its count includes its share of the bonds, so a formally empty shell has one too.", "What a shell has below the lowest energy that is counted, as in the 2s bands of N, O and F, is left out, so its count can be short.", "Energies are from the valence-band top, and states are counted down to −12 eV. A shell may have gaps between its marks, so its centre is a mean and needn't be a level. Weight in a distant band can pull a mark far out, and the centre too.", "The shares of the highest filled and the lowest empty state are means over any states that are degenerate with them. Those within 0.3 eV can differ, since a flatter band nearby can outweigh that state.", "The rest of the states lies in shells that aren't named, such as most elements' outer s, or in no orbital, as between the atoms.", "These states are calculated without spin–orbit coupling, which would split Se 4p.", "The remaining notes are on the crystal's structure and ground state.", "In a crystal of molecules, the gap in r²SCAN+rVV10 was typically 35 to 45% narrower than by G₀W₀ in our tests."], "structure": {"cell": {"a": 5.488, "b": 7.387, "c": 6.062}, "sites": [["Se", "4a", 0.0385, 0.1881, 0], ["O", "4a", 0.2529, 0.088, 0.1362], ["F", "4a", 0.1251, 0.7174, 0.7205], ["F", "4a", 0.1737, 0.3956, 0.9456]], "relaxed_in": "r²SCAN+rVV10", "starting_structure": "a measured one from the Crystallography Open Database"}, "values": {"filled_shells": {"Se 4p": {"electrons_per_atom": 1.9, "centre_eV": -4.91, "lower_mark_eV": -7.2, "upper_mark_eV": -1.3}, "O 2p": {"electrons_per_atom": 4.8, "centre_eV": -2.11, "lower_mark_eV": -5.7, "upper_mark_eV": -0.6}, "F 2p": {"electrons_per_atom": 5.5, "centre_eV": -3.71, "lower_mark_eV": -6.6, "upper_mark_eV": -1.8}}, "shares_within_0.3_eV_of_the_valence_band_top_percent": {"O 2p": 53, "F 2p": 20, "Se 4p": 11, "the rest": 15}, "shares_within_0.3_eV_of_the_conduction_band_bottom_percent": {"Se 4p": 66, "F 2p": 15, "O 2p": 7, "the rest": 11}, "shares_of_the_highest_filled_state_percent": {"O 2p": 52, "F 2p": 21, "Se 4p": 12, "the rest": 16}, "shares_of_the_lowest_empty_state_percent": {"Se 4p": 67, "F 2p": 14, "O 2p": 8, "the rest": 12}}, "ground_state": {"method": "r²SCAN+rVV10", "program": "our DFT code", "energy_above_hull_meV_per_atom": 0, "magnetic_order": "none"}, "notes_on_the_results": {"notes": ["The remaining notes are on the crystal's structure and ground state.", "Its volume ends 7% smaller than in the measured structure from which it began. The calculation leaves out thermal and zero-point expansion."]}, "run_times": {"this_property": ["Our DFT code, r²SCAN+rVV10 single point with density of states (16 atoms, 80 k-points, 720-point k-mesh for the density of states): 38 s on 16 vCPUs (AMD EPYC)."]}}